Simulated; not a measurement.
{"formula": "ZnSiO3", "space_group": "C2/c", "property": "thermal expansion", "method": {"name": "the quasi-harmonic approximation to first order (Grüneisen's relation), by finite displacements in r²SCAN", "program": "The DFT code for the forces and stresses, with our own scripts for the phonons and their sums", "known_error": "In our test of r²SCAN on 31 insulators without moments, mostly simple and all bonded in three dimensions, the mean coefficient near 300 K was typically 9% from the measured one, and nine in ten were within 20%, while the seven whose axes were compared, all uniaxial, were typically 1 × 10⁻⁶/K off along an axis and 4 at worst, which a crystal that expands more may exceed."}, "notes": ["The phonons are frozen waves at 2 special wavevectors, in supercells of up to 40 atoms, with the crystal pulled and pushed by up to 0.8%.", "The modes and the stiffness are kept as at 0 K, so above 300 K a real crystal's coefficient usually rises further than these do.", "The listed modes are at the volume of 0 K, and their Grüneisen parameters are for pressure from all sides. A single mode's is less sure than a group's, above all at a low frequency.", "Left out are defects, melting and other changes of phase, and any anharmonicity beyond the modes' shift with strain.", "A mean coefficient is over the directions, and at one temperature unless a range is named. The bulk moduli are Reuss's bound. Those at 0 and 300 K are the static lattice's at those temperatures' volumes, so they have only the softening that comes from swelling. The modes are grouped by frequency, and their Grüneisen parameters are weighted by heat capacity. Those, the thermal pressures and any compliances are at the volume of 0 K with zero-point motion, and the mean coefficient is the thermal pressure over three times the modulus there.", "Wavevectors q are in the reciprocal axes of the conventional cell.", "The remaining notes are on the crystal's structure and ground state.", "The measured crystal that matches it was made under high pressure, and may be only metastable at normal pressure.", "The gap in r²SCAN is typically 20 to 30% too narrow, by our tests."], "caution": "Some of these results are doubtful; see the notes after them.", "structure": {"cell": {"a": 9.8, "b": 9.204, "c": 5.294, "beta": 111.73}, "sites": [["Zn", "4e", 0, 0.109, 0.25], ["Zn", "4e", 0, 0.7661, 0.25], ["Si", "8f", 0.1976, 0.4154, 0.2334], ["O", "8f", 0.1207, 0.2606, 0.1253], ["O", "8f", 0.1231, 0.0865, 0.644], ["O", "8f", 0.1448, 0.4735, 0.4737]], "relaxed_in": "r²SCAN", "starting_structure": "a calculated one from the Materials Project"}, "values": {"mean_linear_expansion_at_300_K_1e-6_per_K": 12.3, "expansion_by_axis_at_300_K_1e-6_per_K": {"a": 23, "b": 17.7, "c": 7.3}, "principal_expansions_at_300_K_1e-6_per_K": [-7.0, 17.7, 26], "mean_linear_expansion_by_temperature_1e-6_per_K": {"100 K": 8.4, "200 K": 11.2, "300 K": 12.3, "400 K": 12.9, "500 K": 13.3, "700 K": 13.7, "1000 K": null, "1300 K": null}, "mean_linear_expansion_from_300_to_1000_K_1e-6_per_K": null, "fully_quasi_harmonic_expansion_at_300_K_1e-6_per_K": null, "mean_gruneisen_parameter_at_300_K": 0.93, "mean_frequency_by_third_of_the_modes_cm-1": {"lowest": 154, "middle": 388, "highest": 836}, "gruneisen_parameter_by_third_of_the_modes": {"lowest": 1.6, "middle": 0.4, "highest": 0.3}, "part_of_mean_expansion_by_third_of_the_modes_1e-6_per_K": {"lowest": 9.8, "middle": 1.8, "highest": 0.6}, "thermal_pressure_at_300_K_MPa_per_K": 2.3, "zero_point_swelling_percent_of_volume": 0.72, "volume_at_300_K_Å3_per_atom": 11.26, "density_at_300_K_g_per_cm3": 4.17, "static_bulk_modulus_GPa": 69, "bulk_modulus_at_0_K_GPa": null, "bulk_modulus_at_300_K_GPa": null, "heat_capacity_at_constant_pressure_at_300_K_J_per_K_mol_atoms": 17.0, "specific_heat_at_300_K_J_per_g_K": 0.603, "calculated_wavevectors": [{"at": "q = (1/2, 1/2, 0)", "percent_of_zone": 50.0, "modes_as_cm-1_and_gruneisen_parameter": [[64, 1.1], [71, 8.2], [80, 2.7], [82, 0.7], [91, 0.9], [114, 1.4], [115, 1.8], [123, 3.1], [128, 0.9], [134, 1.7], [142, 2.8], [152, 0.8], [160, 0.5], [165, 1.1], [188, 0.93], [205, 1.45], [206, 1.08], [229, 0.86], [244, 0.18], [256, 0.51], [262, 0.88], [280, 0.88], [288, 0.72], [300, 0.27], [302, 0.24], [319, 0.08], [332, 0.9], [354, 0.77], [357, 0.93], [367, 0.74], [398, -0.06], [417, -0.17], [425, -0.43], [443, 0.01], [463, 0.32], [465, 0.11], [479, -0.06], [491, 0.06], [517, 0.2], [517, 0.31], [536, 0.33], [536, 0.23], [557, 0.36], [558, 0.38], [632, 0.44], [658, 0.46], [776, 0.34], [780, 0.13], [851, 0.37], [861, 0.37], [916, 0.4], [939, 0.49], [954, 0.27], [964, 0.43], [986, 0.36], [1009, 0.02], [1014, 0.07], [1027, 0.21], [1066, -0.03], [1105, 0.14]]}, {"at": "q = (1/2, 1/2, 1/2)", "percent_of_zone": 50.0, "modes_as_cm-1_and_gruneisen_parameter": [[71, 3.9], [72, 7.7], [92, 0.9], [95, 4.2], [114, 1.3], [120, 1.1], [129, 1.8], [134, 1.3], [149, 0.8], [155, 0.4], [164, 1.6], [166, 0.9], [185, 0.45], [187, 1.03], [199, 0.56], [208, 0.24], [224, 0.35], [229, 0.39], [244, 0.02], [262, 0.9], [268, 0.2], [275, 0.78], [293, 0.45], [304, 0.27], [306, 0.84], [308, 1.02], [319, 0.71], [331, 0.91], [369, 0.13], [382, 0.2], [389, 0.39], [400, 0.45], [421, 0.13], [440, 0.06], [449, -0.2], [453, 0.06], [475, 0.22], [505, 0.23], [510, 0.13], [532, 0.25], [540, 0.19], [545, 0.3], [561, 0.1], [571, 0.26], [680, 0.35], [683, 0.34], [699, 0.37], [705, 0.39], [869, 0.32], [874, 0.35], [901, 0.37], [911, 0.4], [946, 0.48], [950, 0.5], [988, 0.4], [996, 0.44], [1063, -0.03], [1065, -0.02], [1085, -0.02], [1086, -0.02]]}]}, "measured": ["Measured: bulk modulus 73.9 GPa (single crystal, single-crystal X-ray P-V data to 1.92 GPa).", "Measured: bulk modulus 75 GPa (clinopyroxene HT-C2/c).", "Measured on ZnSiO3 (ilmenite, R-3): density 5.253 g/cm³ (X-ray density, powder X-ray diffraction).", "Measured on ZnSiO3 (amorphous): density 3.86 g/cm³ (glass).", "Measured: heat capacity 84.8 J/(mol K), or 17 J/(K·mol of atoms) (monoclinic, 298 K).", "Measured: heat capacity 84.8 J/(mol K) (monoclinic, 298 K).", "Measured: volume 11.05 Å³/atom (diffraction)."], "ground_state": {"method": "r²SCAN", "program": "dft", "energy_above_hull_meV_per_atom": 28, "magnetic_order": "none"}, "notes_on_the_results": {"notes": ["As a check, another set that samples the zone more coarsely (2 special wavevectors, in supercells of up to 40 atoms) gives a mean coefficient of 12.1 × 10⁻⁶/K and a mean Grüneisen parameter of 0.92, both at 300 K. In one direction the two sets' coefficients differ by up to 0.7 × 10⁻⁶/K. Both sets were chosen by the learned potentials PET-OMAD and PET-MAD, which give 15.0 and 11.7 × 10⁻⁶/K for the mean coefficient at 300 K, on structures that the potentials relaxed and DFT didn't.", "By 1000 K its length in one direction has changed by over 1.7%, beyond which this first-order theory isn't trusted. At face value, and if the crystal stays solid, its mean coefficients in 10⁻⁶/K are 14.0 at 1000 K, 14.1 at 1300 K and an average of 13.5 from 300 to 1000 K, none of which is counted as a result.", "The full quasi-harmonic approximation, which lets the crystal soften as it swells, gives 16.4 × 10⁻⁶/K, which differs by over 15%, and so isn't counted as a result. In our test on alkali halides it was 30 to 60% above measurement in PBEsol, and 10 to 25% in r²SCAN, while the first-order value was within 10% in both. Here the full approximation takes each frequency as a straight line in the strain. In our test on seven cubic crystals, a fifth to a third of its rise over the first-order value came from that simplification.", "In the coarser set of wavevectors, the Grüneisen parameters of the groups of modes differ by up to 0.06, and their mean frequencies by up to 1%.", "Modes with a negative Grüneisen parameter cancel under 1% of what the rest adds to the mean coefficient. In the coarser set that share is 8%.", "In so low a symmetry the expansion's principal directions needn't be the cell's axes. That of the lowest coefficient lies at 71° to a, 90° to b and 41° to c, and that of the highest at 19° to a, 90° to b and 49° to c. At the rate that holds at 300 K, β changes by +1.53° for each 1000 K.", "The bulk modulus changes far more steeply with the volume than a crystal's usually does. So only the static one is counted as a result, and the coefficients, which are divided by that at 0 K, are less sure.", "In DFT the crystal has no imaginary mode at the wavevectors that were calculated for these numbers, near the volume that zero-point motion gives it. It is stable throughout the zone in the learned potentials PET-OMAD and PET-MAD, on structures that the potentials relaxed and DFT didn't. But in the learned potential PET-OMat, which relaxes the structure in place of DFT, the crystal doesn't keep its structure. None of the distortions that DFT tried, which a separate search in learned potentials chose and which were frozen in with nothing relaxed, lowers its energy by as much as 0.3 meV per atom. If it has a very soft mode after all, so few wavevectors miss what that adds.", "A separate calculation of its harmonic spectrum, by frozen waves, found no imaginary mode at its own wavevectors.", "The remaining notes are on the crystal's structure and ground state.", "The crystal's relaxation began in space group P2_1/c with 40 atoms in the primitive cell, and ended within 0.03 Å of the higher symmetry of space group C2/c."]}, "run_times": {"this_property": ["The learned potential PET-OMAD, relaxation, and quasi-harmonic phonons in supercells (20-atom unit cell): 2.6 min on 16 vCPUs (AMD EPYC).", "The learned potential PET-MAD, relaxation, and quasi-harmonic phonons in supercells (20-atom unit cell): 4.1 min on 16 vCPUs (AMD EPYC).", "The learned potential PET-OMat, relaxation (20 atoms): 24 s on 16 vCPUs (AMD EPYC).", "The learned potential PET-MAD, search for soft phonons and shears in small supercells, with nothing relaxed (20-atom unit cell, 6 irreducible q-points): 94 s on 4 vCPUs (AMD EPYC).", "The learned potential PET-OMat, search for soft phonons and shears in small supercells, with nothing relaxed (20-atom unit cell, 6 irreducible q-points): 58 s on 4 vCPUs (AMD EPYC).", "r²SCAN single point, 733 runs: from 9 s (40 atoms, 24 k-points) to 38 s (40 atoms, 30 k-points) on 16 vCPUs (Intel Xeon), summing to 3.6 h.", "r²SCAN single point, 60 runs (20 atoms, 120 k-points): 19 to 40 s each on 4 vCPUs (Intel Xeon), summing to 27 min.", "Together these used 62 vCPU-hours."]}}